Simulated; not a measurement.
{"formula": "Ba3SrZn2W2O12", "space_group": "R3m", "property": "point defect", "of": {"defect": "Ba on Sr's site"}, "method": {"name": "HSE06 supercell at one k-point, with the atoms held where r²SCAN left them after a search in PBEsol, and corrected for its size", "program": "VASP 6.6.1, with our DFT code for the band gap and the permittivities, and pydefect 0.10.1 for the correction"}, "notes": ["Charges from +2 to −2 were calculated, in a supercell of 60 atoms whose images lie 9.9 Å apart. There, at one mean-value k-point, away from Γ, VASP relaxed 16 defect structures with PBEsol, and then, with r²SCAN, the best at each charge that the defect held. A relaxation stops, often at its first step in the second functional, once it is predicted to gain under 4 meV more in the first or 8 meV in the second, and that gain is counted. One that runs out of steps may have up to 50 meV left. The size correction (after Kumagai and Oba) uses a static permittivity of 34 to 36 by axis.", "An electron that might trap itself beside it wasn't sought. This Ba has no valence electron left to give once the defect's charge is 0, so at +2 the further holes are on the host's atoms. Only the nearest neighbours are listed, so longer bonds may be left out.", "In such a compound of W, HSE06's gap may be too wide as well as too narrow, and the levels' depths err with it.", "The remaining notes are on the crystal's structure and ground state.", "In a wide-gap oxide of Ti, V, Nb, Ta, Mo or W, the gap in r²SCAN is typically 0 to 15% below the measured edge of absorption, by our tests."], "caution": "Some of these results are doubtful; see the notes after them.", "structure": {"cell": {"a": 5.716, "c": 27.984}, "sites": [["Ba", "3a", 0, 0, 0], ["Ba", "3a", 0, 0, 0.2499], ["Ba", "3a", 0, 0, 0.4997], ["Sr", "3a", 0, 0, 0.7498], ["Zn", "3a", 0, 0, 0.1246], ["Zn", "3a", 0, 0, 0.6251], ["W", "3a", 0, 0, 0.3756], ["W", "3a", 0, 0, 0.8739], ["O", "9b", 0.1576, 0.8424, 0.8339], ["O", "9b", 0.1599, 0.8401, 0.3362], ["O", "9b", 0.1745, 0.8255, 0.0816], ["O", "9b", 0.1748, 0.8252, 0.5806]], "relaxed_in": "r²SCAN", "starting_structure": "a calculated one from the Materials Project"}, "values": {"host_band_gap_eV": 4.48, "stable_charges": null, "transition_levels": [{"charges": "+2/0", "above_valence_band_eV": null, "below_conduction_band_eV": null}]}, "ground_state": {"method": "r²SCAN", "program": "our DFT code", "energy_above_hull_meV_per_atom": 6, "magnetic_order": "none"}, "notes_on_the_results": {"notes": ["VASP then ran HSE06 on three of the defect's structures and on the perfect cell, with the atoms held. Those are the states that were stable in r²SCAN or might become so, and the hybrid hasn't tested any other charge. The valence-band top is the perfect cell's highest level, moved by r²SCAN's step from its k-point to the true top, and the gap of 4.5 eV is HSE06's by our DFT code. These values leave out spin–orbit coupling, which narrows the ground state's gap by 0.09 eV.", "The study in r²SCAN has these doubts. A hole traps itself beside it by 0.46 eV, and in the perfect crystal by 0.55 eV, so the defect hardly binds it, and the energy and levels at a charge of +1 aren't counted. Whether a charge more positive than 0 is stable isn't known, since that turns on an energy that this method can't give. The hybrid ran only on its structures, so a level beside a charge of +1 isn't settled here either.", "As the Fermi level rises through the gap, the defect's charge seems to go from +2 to 0. (+2/0) isn't settled, and came out 0.41 eV above the valence-band top and 4.07 eV below the conduction-band bottom. It takes more than one electron at once, but there the charge +1 lies 0.06 eV higher, so near that a negative U isn't shown. No negative state was found to be stable in the gap.", "Counting from the valence-band top, the study from r²SCAN's energies, in the same gap, has (+2/+1) unsettled at 0.17 eV; (+1/0) at 0.46 eV. That study's energy at a charge of +1 isn't plain r²SCAN's, whose self-interaction tends to spread a carrier. The trapped hole's energy is taken from its orbital, as calculated in the same structure without that carrier. Not all of that study's levels are settled.", "At a charge of 0, it has 12 O at 2.85 to 2.90 Å, where Sr had 12 O at 2.83 to 2.86 Å. At a charge of +2, it has 12 O at 2.63 to 3.09 Å, where Sr had 12 O at 2.83 to 2.86 Å, and two O have formed a bond of 1.55 Å.", "At a charge of +2, HSE06 leaves a force of 0.7 eV/Å, net of any in the perfect cell, on an atom, so that state might gain up to some tenths of an eV by relaxing. With self-interaction taken out, the study in r²SCAN traps a hole 0.46 eV from the valence-band top, at a charge of +1. Methods can differ by half an eV or more on such a carrier, even on one structure."], "on_the_method": {"known_error": "This sort of defect wasn't checked systematically, but donors' levels deeper than 0.1 eV were 0.3 eV from measured ones on average, and anion vacancies' 0.5 eV."}}, "run_times": {"this_property": ["Our DFT code, r²SCAN single point (20 atoms, 32 k-points): 15 s on 4 vCPUs (Intel Xeon).", "Our DFT code, HSE06 single point with band energies (20 atoms, 25 k-points, bands at 3 k-points): 63 s on 16 vCPUs (AMD EPYC).", "Our DFT code, r²SCAN single point with band energies (20 atoms, 108 k-points, bands at 4 k-points): 24 s on 4 vCPUs (Intel Xeon).", "Our DFT code, r²SCAN DFPT Γ-point phonons, permittivity and Born charges with their ground state (20 atoms, 32 k-points, further k-points of its own for the field's response): 41 s on 16 vCPUs (AMD EPYC).", "pydefect, finite-size charge corrections, 21 runs: 2 to 4 s each on 4 vCPUs, summing to 58 s.", "Its runs, timed or not, include those on the perfect crystal, and the semilocal search for the defect's structures."]}}